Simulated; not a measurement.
{"formula": "Ca5Al2Sb6", "space_group": "Pbam", "property": "Seebeck coefficient against doping and temperature", "of": {"carriers": "electrons"}, "method": {"name": "Boltzmann equation at a constant relaxation time, on HSE06's bands with spin–orbit coupling, as our own script fitted them to its levels and r²SCAN's", "program": "The DFT code and BoltzTraP2 26.3.1", "known_error": "In our tests on 16 doped crystals with gaps under 1 eV in r²SCAN, it missed 66 measured coefficients by 20 μV/K in the median, and nine in ten by under 70. Our checks add no k-points between the lines that a note describes, so a value can occasionally be off by several times what they show, above all where many bands cross near an edge, as in a supercell."}, "notes": ["Each mass is that of one parabolic band with as many electrons and the same conductivity or Seebeck coefficient. Those are of the electrons alone, and count the undoped crystal's own among them.", "While one sign of carrier conducts, the coefficient depends on how the relaxation time changes with energy, and not on its length. The second set of values has scattering in proportion to the density of states, which in doped crystals missed measurements by more, nearly always falling short, and sometimes had the wrong sign.", "The highest power factor is sought among the dopings of 10¹⁷ to 10²¹ per cm³ that give the coefficient the carriers' own sign, and leave the Fermi level within 0.5 eV of the gap.", "Doping only moves the Fermi level in the static crystal's bands, which is crude at 10²¹ per cm³. Phonon drag and polarons are left out, and whether the crystal can be so doped or so heated isn't calculated."], "caution": "Some of these results are doubtful; see the notes after them.", "values": {"net_doping_per_cm3": [1e+18, 1e+19, 1e+20, 1e+21], "seebeck_coefficient_microvolt_per_K": {"300 K": [-472, -277, -100, -10], "600 K": [-426, -349, -160, -28], "900 K": [-33, -274, -200, -51]}, "seebeck_coefficient_with_scattering_by_density_of_states_microvolt_per_K": {"300 K": [-419, -227, -70, 26], "600 K": [-418, -305, -119, 31], "900 K": [-62, -253, -154, 12]}, "seebeck_coefficient_by_axis_microvolt_per_K": {"a": {"300 K": [-425, -234, -120, -25], "600 K": [-308, -387, -228, -66], "900 K": [94, -250, -275, -100]}, "b": {"300 K": [-474, -278, -95, -14], "600 K": [-508, -343, -149, -34], "900 K": [-327, -352, -192, -52]}, "c": {"300 K": [-473, -278, -104, -5], "600 K": [-365, -353, -165, -17], "900 K": [88, -216, -202, -41]}}, "conductivity_over_relaxation_time_1e18_per_ohm_m_s": {"300 K": [0.076, 0.75, 6.7, 25], "600 K": [0.076, 0.62, 5.6, 24], "900 K": [0.4, 0.63, 4.5, 22]}, "conductivity_over_relaxation_time_by_axis_1e18_per_ohm_m_s": {"a": {"300 K": [0.0073, 0.066, 0.42, 7.1], "600 K": [0.0078, 0.055, 0.53, 6.5], "900 K": [0.066, 0.081, 0.58, 5.9]}, "b": {"300 K": [0.11, 1.1, 9.8, 27], "600 K": [0.1, 0.88, 7.7, 27], "900 K": [0.36, 0.78, 6.0, 26]}, "c": {"300 K": [0.11, 1.1, 9.8, 39], "600 K": [0.12, 0.92, 8.4, 37], "900 K": [0.79, 1.0, 6.8, 33]}}, "undoped_seebeck_coefficient_microvolt_per_K": {"300 K": -123, "600 K": -29, "900 K": 15}, "undoped_seebeck_coefficient_with_scattering_by_density_of_states_microvolt_per_K": {"300 K": -357, "600 K": -126, "900 K": -19}, "undoped_seebeck_coefficient_by_axis_microvolt_per_K": {"a": {"300 K": 471, "600 K": 255, "900 K": 142}, "b": {"300 K": -805, "600 K": -442, "900 K": -308}, "c": {"300 K": 166, "600 K": 138, "900 K": 135}}, "undoped_conductivity_over_relaxation_time_1e18_per_ohm_m_s": {"300 K": 8e-05, "600 K": 0.043, "900 K": 0.4}, "undoped_conductivity_over_relaxation_time_by_axis_1e18_per_ohm_m_s": {"a": {"300 K": 1.4e-05, "600 K": 0.0068, "900 K": 0.068}, "b": {"300 K": 7.6e-05, "600 K": 0.038, "900 K": 0.33}, "c": {"300 K": 0.00015, "600 K": 0.084, "900 K": 0.81}}, "undoped_carriers_of_each_sign_per_cm3": {"300 K": 590000000000000.0, "600 K": 3.7e+17, "900 K": 4.1e+18}, "fermi_level_above_the_conduction_band_bottom_eV": {"300 K": [-0.08, -0.01, 0.08, 0.34], "600 K": [-0.21, -0.09, 0.05, 0.32], "900 K": [-0.26, -0.18, 0.0, 0.29]}, "conductivity_mass_in_electron_masses": {"300 K": [0.37, 0.37, 0.42, 1.1], "600 K": [0.45, 0.46, 0.51, 1.2], "900 K": [0.58, 0.58, 0.63, 1.3]}, "seebeck_mass_in_electron_masses": {"300 K": [0.85, 0.85, 0.77, 0.35], "600 K": [0.77, 0.76, 0.72, 0.47], "900 K": [0.72, 0.72, 0.7, 0.57]}, "highest_power_factor_over_relaxation_time_1e10_W_per_m_K2_s": {"300 K": 8.0, "600 K": 14, "900 K": 18}, "doping_at_that_power_factor_per_cm3": {"300 K": 4e+19, "600 K": 8e+19, "900 K": 1e+20}, "seebeck_coefficient_at_that_power_factor_microvolt_per_K": {"300 K": -161, "600 K": -175, "900 K": -180}, "gap_of_these_bands_eV": 0.55}, "structure": {"cell": {"a": 12.033, "b": 14.018, "c": 4.456}, "sites": [["Ca", "2a", 0, 0, 0], ["Ca", "4g", 0.0922, 0.2477, 0], ["Ca", "4g", 0.1742, 0.513, 0], ["Al", "4h", 0.169, 0.7117, 0.5], ["Sb", "4g", 0.1612, 0.8212, 0], ["Sb", "4h", 0.0241, 0.4002, 0.5], ["Sb", "4h", 0.1562, 0.0939, 0.5]], "relaxed_in": "r²SCAN+rVV10", "starting_structure": "a calculated one from the Materials Project"}, "ground_state": {"method": "r²SCAN+rVV10", "program": "dft", "energy_above_hull_meV_per_atom": 0, "magnetic_order": "none"}, "notes_on_the_results": {"notes": ["The bands are r²SCAN's, corrected by a fit to HSE06's own levels at 34 k-points. Near the edges the fit misses a point that is left out of it by about 4 meV, on average.", "The bands have a gap of 0.55 eV, against a gap of 0.33 eV in r²SCAN with spin–orbit coupling. HSE06 was made self-consistent on a thin k-mesh, which can widen a narrow gap by about 0.05 eV.", "The sums count the calculated bands' states within 1.2 eV of the band edges, with BoltzTraP2's limit on the Fermi function's argument (fd._FD_XMAX) set to 60. For the second set, our script finds the mean squared velocity at each energy in bins of 0.005 meV, on up to eight randomly shifted k-meshes.", "BoltzTraP2 interpolated the bands from 308 k-points that symmetry leaves distinct, and misses further points near the edges by about 1 meV. The crystal's lattice planes lie up to 14.0 Å apart, so each k-point near a band edge was put on a line of 12 across the zone, at right angles to those planes. As a check, the sums were repeated with lines of half as many, and with a Fourier series that is smoother from one line to the next, each time with other random shifts. That changes the given tables of Seebeck coefficients and conductivities by 1% or less, with a coefficient's size taken as at least 86 μV/K and at most 500.", "The undoped crystal's own electrons and holes change the coefficient by 10 μV/K or more up to 10¹⁸ per cm³ at 600 K and up to 10¹⁹ at 900 K, and the second set's often at heavier doping and lower temperature too. Those values hang on the gap, and on giving electrons and holes the same relaxation time.", "The undoped values hang on the gap, and the coefficient above all on the assumption that electrons and holes have the same relaxation time. At 900 K the two sets disagree even in its sign, so the bands alone don't settle it. At 300 K they hold only for a perfect crystal, since a real one's defects can outnumber so few carriers.", "The values without an axis are for grains of all orientations side by side. It can conduct under 5% as well along a as it does at best, so the coefficient there is of little use, and a few carriers of the other sign can set it.", "The remaining notes are on the crystal's structure and ground state.", "The ground state's band edges weren't searched for again with spin–orbit coupling, so its gap with that may be too wide.", "In r²SCAN+rVV10, a gap as narrow as this crystal's is often half the real one, or less."]}, "run_times": {"this_property": ["r²SCAN single point, 2 runs (26 atoms): 22 s (12 k-points) and 56 s (81 k-points) on 4 vCPUs (Intel Xeon).", "r²SCAN single point with band energies (26 atoms, 40 k-points, bands at 71 k-points): 4 s on one H100 GPU.", "r²SCAN single point with band energies, 2 runs (26 atoms, 40 k-points): 28 s (bands at 12 k-points) and 73 s (bands at 7 k-points) on 4 vCPUs.", "r²SCAN+SOC single point with band energies, 6 runs (26 atoms, 32 k-points): from 35 s (bands at 4 k-points) to 1.9 min (bands at 53 k-points) on 16 vCPUs (AMD EPYC), summing to 8.5 min.", "Gaussian-process model of a hybrid's correction to the bands, 3 runs: 1 to 3 s each on 4 vCPUs, summing to 6 s.", "HSE06+SOC single point with band energies, 5 runs (26 atoms, 6 k-points, bands at 6 k-points, light settings): 1.9 to 3.2 min each on 32 vCPUs (AMD EPYC), summing to 12 min.", "r²SCAN+SOC single point with band energies, 3 runs (26 atoms, 32 k-points, bands at 46 k-points): 2.0 to 3.9 min each on 16 vCPUs (Intel Xeon), summing to 8.2 min.", "BoltzTraP2, band interpolation and Boltzmann transport, 3 runs (26 atoms, 18 bands): from 10 s (260 irreducible k-points) to 13 s (308 irreducible k-points) on 4 vCPUs (AMD EPYC), summing to 34 s.", "Together these used 11 vCPU-hours and 4 s of an H100."]}}